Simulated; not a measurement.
{"formula": "FeIn2Cl8", "space_group": "C2/m", "property": "effective masses", "method": {"name": "r²SCAN+U+rVV10 without spin–orbit coupling or phonons, as the bare bands' conductivity masses, averaged over each edge's carriers at 300 K", "program": "The DFT code and BoltzTraP2 26.3.1"}, "notes": ["A carrier's mass is the harmonic mean over directions.", "The distance to the next band is the least at one k-point, among the states within 0.1 eV of the edge.", "The masses are averaged over magnetic domains.", "Spin–orbit coupling on its heavy atoms can change the masses markedly.", "The moments are held in their order, which a real crystal may have lost at 300 K. Another order, even of nearly the same energy, can halve or double a heavy mass.", "Values are capped at 50 mₑ. A heavier mass is only rough, and the interpolation's noise can make it far too light.", "These masses can depend strongly on the U, and with the same U two codes differed by a quarter in one of our tests. Real carriers in such a crystal may hop as small polarons, which are left out.", "The remaining notes are on the crystal's structure and ground state.", "In our tests on five chlorides and bromides, the gap in r²SCAN with a U was up to 1.5 eV too narrow.", "r²SCAN+U+rVV10 can choose the wrong magnetic order, or give one to a crystal that really has none."], "caution": "Some of these results are doubtful; see the notes after them.", "structure": {"cell": {"a": 15.079, "b": 6.834, "c": 6.212, "beta": 87.28}, "sites": [["Fe", "2a", 0, 0, 0], ["In", "4i", 0.1491, 0, 0.5566], ["Cl", "4i", 0.1472, 0, 0.1716], ["Cl", "4i", 0.298, 0, 0.6441], ["Cl", "8j", 0.0608, 0.2486, 0.7434]], "relaxed_in": "r²SCAN+U+rVV10 (U = 2.5 eV on Fe)", "starting_structure": "a guess, made by putting other elements into a known structure and scaling its cell"}, "values": {"electron_mass_mₑ": 0.75, "electron_masses_by_direction_mₑ": {"at 4° from the normal to the ab plane": 0.63, "along b": 0.82, "at 4° from a": 0.85}, "electron_density_of_states_mass_mₑ": 0.71, "effective_density_of_conduction_states_at_300_K_per_cm3": 1.5e+19, "distance_to_the_next_conduction_band_of_its_spin_eV": 0.44, "hole_mass_mₑ": "over 50", "hole_masses_by_direction_mₑ": {"at 33° from [10−1]": "over 50", "along b": "over 50", "at 12° from [101]": "over 50"}, "hole_density_of_states_mass_mₑ": 21, "effective_density_of_valence_states_at_300_K_per_cm3": 2.4e+21, "distance_to_the_next_valence_band_of_its_spin_eV": 0.36}, "ground_state": {"method": "r²SCAN+U+rVV10", "program": "dft", "energy_above_hull_meV_per_atom": 109, "magnetic_order": "antiferromagnetic", "kind_of_order_is_decided_in_this_method": false}, "notes_on_the_results": {"notes": ["Holes: 300 mₑ at 33° from [10−1], 390 along b and 1200 at 12° from [101], with a harmonic mean of 450. Their density-of-states mass, with all bands and valleys, is 20.7 mₑ. At the edge's own wavevector, the next band of its spin lies 0.43 eV lower. Among the states within 0.1 eV of the edge, that vertical distance falls to about 0.36 eV.", "The magnetic cell is twice as large as the crystal's primitive cell. That folds the bands, so the next band can be the same one, brought from another wavevector.", "The remaining notes are on the crystal's structure and ground state.", "The crystal's relaxation moved far from the starting structure.", "The magnetic order is undecided, since the lowest states are too close to rank with confidence.", "The gap depends on the order: in r²SCAN+U+rVV10 and on the same k-points, another state, with a net moment of 4.0 μB per formula unit, has a gap that is 0.13 eV narrower."], "on_the_method": {"known_error": "We have no test on magnets or on bands as narrow as its holes', whose masses depend strongly on the functional and the U, and whose real carriers often hop as small polarons."}}, "run_times": {"this_property": ["r²SCAN+U+rVV10 single point with band energies, 6 runs (22 atoms, 64 k-points, spin-polarised): from 52 s (bands at 1 k-point) to 3.5 min (bands at 320 k-points) on 16 vCPUs (Intel Xeon), summing to 10 min.", "BoltzTraP2, band interpolation and Boltzmann transport (22 atoms, 6 bands, 410 irreducible k-points): 3 s on 4 vCPUs (AMD EPYC).", "Together these used 2.8 vCPU-hours."]}}